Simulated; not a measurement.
{"formula": "C4H16Cl4CuN2O2", "space_group": "C2/c", "property": "Bader charges", "method": {"name": "r²SCAN+rVV10, with Bader's analysis of the density", "program": "our DFT code", "known_error": "In our tests on over 100 crystals, our DFT code's and VASP's mean charges of an element differed by 0.01 e in the median, and by about 0.3 e at most, in perchlorates, where our DFT code's match a calculation with all the electrons."}, "notes": ["Sites are numbered by element in the order of the structure's list, and are given only where an element's atoms differ by 0.05 e or more.", "A Bader charge is not an oxidation state: in a salt it's usually smaller, and in an alloy it also counts how the atoms share the space.", "Our own script averages the atoms' charges, and gives any maximum of the density on a bond between two like atoms of a non-metal or metalloid to those atoms.", "The remaining notes are on the crystal's structure and ground state.", "r²SCAN binds monovalent Cu in halides too weakly against divalent Cu and the metal, by 0.3 to 0.5 eV for each Cu atom in our tests against measurement. So it makes the real CuCl, CuBr and CuI unstable, and halides with less Cu too stable.", "Without a U, the gap in r²SCAN+rVV10 of a compound with moments on an open d shell can be several times too narrow.", "r²SCAN+rVV10 can choose the wrong magnetic order, or give one to a crystal that really has none."], "caution": "The crystal's structure or ground state is in some doubt; see the notes after the results.", "values": {"mean_charges_e": {"N": -1.12, "H": 0.32, "Cu": 0.98, "C": 0.28, "O": -1.23, "Cl": -0.65}, "charges_of_unlike_sites_e": {"H1": 0.6, "H2": 0.61, "H3": 0.08, "H4": 0.08, "H5": 0.52, "H6": 0.48, "H7": 0.11, "H8": 0.12}, "mean_basin_volumes_Å3": {"N": 10.1, "H": 4.1, "Cu": 13.2, "C": 7.9, "O": 20.5, "Cl": 30.8}}, "structure": {"cell": {"a": 10.463, "b": 7.062, "c": 16.494, "beta": 103.96}, "sites": [["N", "8f", 0.2449, 0.2498, 0.0857], ["H", "8f", 0.0378, 0.0906, 0.6532], ["H", "8f", 0.0778, 0.2996, 0.6739], ["H", "8f", 0.1011, 0.4131, 0.0058], ["H", "8f", 0.1113, 0.0688, 0.0078], ["H", "8f", 0.1546, 0.2444, 0.8847], ["H", "8f", 0.1928, 0.2484, 0.1311], ["H", "8f", 0.2292, 0.4543, 0.5725], ["H", "8f", 0.2473, 0.0468, 0.5755], ["Cu", "4e", 0, 0.3467, 0.25], ["C", "8f", 0.2069, 0.4214, 0.0326], ["C", "8f", 0.2172, 0.0741, 0.0344], ["O", "8f", 0.0148, 0.2197, 0.6356], ["Cl", "8f", 0.0412, 0.2323, 0.3801], ["Cl", "8f", 0.1988, 0.473, 0.251]], "relaxed_in": "r²SCAN+rVV10", "starting_structure": "a measured one from the Crystallography Open Database"}, "ground_state": {"method": "r²SCAN+rVV10", "program": "our DFT code", "energy_above_hull_meV_per_atom": 87, "magnetic_order": "ferromagnetic", "kind_of_order_is_decided_in_this_method": false}, "notes_on_the_results": {"notes": ["The remaining notes are on the crystal's structure and ground state.", "Its volume ends 6% smaller than in the measured structure from which it began. The calculation leaves out thermal and zero-point expansion.", "The magnetic order is undecided, since the lowest states are too close to rank with confidence."]}, "run_times": {"this_property": ["Our DFT code, r²SCAN+rVV10 single point with Bader charges (58 atoms, 72 k-points, spin-polarised): 80 s on 16 vCPUs (AMD EPYC)."]}}